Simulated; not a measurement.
{"formula": "Hf6C5O", "space_group": "C2/m", "property": "Bader charges", "method": {"name": "r²SCAN, with Bader's analysis of the density", "program": "our DFT code", "known_error": "In our tests on over 100 crystals, our DFT code's and VASP's mean charges of an element differed by 0.01 e in the median, and by about 0.3 e at most, in perchlorates, where our DFT code's match a calculation with all the electrons."}, "notes": ["A Bader charge is not an oxidation state: in a salt it's usually smaller, and in an alloy it also counts how the atoms share the space.", "Our own script averages the atoms' charges, and gives any maximum of the density on a bond between two like atoms of a non-metal or metalloid to those atoms.", "Electrons between the atoms, as in an electride, count as an atom's unless the density has a maximum there.", "The values leave out spin–orbit coupling."], "values": {"mean_charges_e": {"Hf": 2.06, "C": -2.17, "O": -1.49}, "mean_basin_volumes_Å3": {"Hf": 11.2, "C": 13.9, "O": 11.7}}, "structure": {"cell": {"a": 5.67, "b": 9.816, "c": 5.668, "beta": 109.55}, "sites": [["Hf", "4i", 0.2434, 0, 0.7581], ["Hf", "8j", 0.2446, 0.1711, 0.2469], ["C", "2a", 0, 0, 0], ["C", "4g", 0, 0.3332, 0], ["C", "4h", 0, 0.1671, 0.5], ["O", "2d", 0, 0.5, 0.5]], "relaxed_in": "r²SCAN", "starting_structure": "a calculated one from the Alexandria database"}, "ground_state": {"method": "r²SCAN", "program": "our DFT code", "energy_above_hull_meV_per_atom": 0, "magnetic_order": "none"}, "run_times": {"this_property": ["Our DFT code, r²SCAN single point with Bader charges (12 atoms, 576 k-points): 16 s on 16 vCPUs (AMD EPYC)."]}}